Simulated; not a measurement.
{"formula": "CaMgZn2Ga2", "space_group": "P-3m1", "property": "electric field gradients and quadrupole couplings", "method": {"name": "r²SCAN", "program": "dft", "known_error": "In our tests on 74 crystals, 83 quadrupole couplings of various elements lay typically 10% from the measured ones, and within 25% four times in five, though small ones can be far off."}, "notes": ["The gradients are for atoms at rest. Vzz is the tensor's principal value of largest size. A coupling is the size of eQVzz/h, for the isotope's tabulated quadrupole moment Q (Stone, IAEA, INDC(NDS)-0833, 2021)."], "caution": "Some of these results are doubtful; see the notes after them.", "values": {"sites": {"Ca": {"Vzz_1e21_V_per_m2": -0.06, "asymmetry": 0.0, "isotope": "43Ca", "quadrupole_coupling_size_MHz": 0.062, "highest_NQR_line_MHz": 0.013}, "Mg": {"Vzz_1e21_V_per_m2": 0.14, "asymmetry": 0.0, "isotope": "25Mg", "quadrupole_coupling_size_MHz": 0.665, "highest_NQR_line_MHz": 0.2}, "Zn": {"Vzz_1e21_V_per_m2": 5.89, "asymmetry": 0.0, "isotope": "67Zn", "quadrupole_coupling_size_MHz": 17.4, "highest_NQR_line_MHz": 5.22}, "Ga": {"Vzz_1e21_V_per_m2": 9.2, "asymmetry": 0.0, "Vzz_axis": "along c", "isotope": "69Ga", "quadrupole_coupling_size_MHz": 38.0, "highest_NQR_line_MHz": 19.0}}}, "structure": {"cell": {"a": 4.335, "c": 7.082}, "sites": [["Ca", "1a", 0, 0, 0], ["Mg", "1b", 0, 0, 0.5], ["Zn", "2d", "1/3", "2/3", 0.2912], ["Ga", "2d", "1/3", "2/3", 0.7238]], "relaxed_in": "r²SCAN", "starting_structure": "a calculated one from the Alexandria database"}, "ground_state": {"method": "r²SCAN", "program": "dft", "energy_above_hull_meV_per_atom": 44, "magnetic_order": "none"}, "notes_on_the_results": {"notes": ["By Löwdin's projections, Ga's p orbital along the axis of Vzz holds 0.97 electrons, and the two across it 1.16 each on average. These counts move charge from anions to cations, so they compare only between sites with like neighbours, and to about 0.03 electron. In our tests an imbalance of under 0.2 electron followed the gradient poorly.", "At Ca, Mg and Zn, a coarser mesh of k-points may change the gradient by up to a quarter, or by 0.04 × 10²¹ V/m² where it is small."]}, "run_times": {"this_property": ["r²SCAN single point with electric field gradients (6 atoms, 3,600 k-points): 14 s on 16 vCPUs (AMD EPYC).", "r²SCAN single point with electric field gradients (6 atoms, 2,025 k-points): 25 s on 4 vCPUs (AMD EPYC).", "r²SCAN single point (6 atoms, 972 k-points): 17 s on 4 vCPUs (AMD EPYC).", "Together these used 6.5 vCPU-minutes."]}}